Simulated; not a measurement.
{"formula": "HfPd7Sb2", "space_group": "I4/mmm", "property": "Bader charges", "method": {"name": "r²SCAN, with Bader's analysis of the density", "program": "our DFT code", "known_error": "In our tests on over 100 crystals, our DFT code's and VASP's mean charges of an element differed by 0.01 e in the median, and by about 0.3 e at most, in perchlorates, where our DFT code's match a calculation with all the electrons."}, "notes": ["Sites are numbered by element in the order of the structure's list, and are given only where an element's atoms differ by 0.05 e or more.", "A Bader charge is not an oxidation state: in a salt it's usually smaller, and in an alloy it also counts how the atoms share the space.", "Our own script averages the atoms' charges, and gives any maximum of the density on a bond between two like atoms of a non-metal or metalloid to those atoms.", "Electrons between the atoms, as in an electride, count as an atom's unless the density has a maximum there.", "The values leave out spin–orbit coupling."], "values": {"mean_charges_e": {"Hf": 1.86, "Pd": -0.41, "Sb": 0.52}, "charges_of_unlike_sites_e": {"Pd1": -0.57, "Pd2": -0.25, "Pd3": -0.45}, "mean_basin_volumes_Å3": {"Hf": 12.4, "Pd": 18.1, "Sb": 19.9}}, "structure": {"cell": {"a": 4.008, "c": 22.281}, "sites": [["Hf", "2a", 0, 0, 0], ["Pd", "2b", 0, 0, 0.5], ["Pd", "4d", 0, 0.5, 0.25], ["Pd", "8g", 0, 0.5, 0.088], ["Sb", "4e", 0, 0, 0.3313]], "relaxed_in": "r²SCAN", "starting_structure": "a calculated one from the Alexandria database"}, "ground_state": {"method": "r²SCAN", "program": "our DFT code", "energy_above_hull_meV_per_atom": 30, "magnetic_order": "none"}, "run_times": {"this_property": ["Our DFT code, r²SCAN single point with Bader charges (10 atoms, 576 k-points): 30 s on 4 vCPUs (AMD EPYC)."]}}